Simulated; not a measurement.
{"formula": "ZnS", "space_group": "P3m1", "property": "band gap under pressure", "method": {"name": "r²SCAN, from cells of slightly less and more volume with the shape and atoms relaxed, at 0 K", "program": "dft", "known_error": "In our tests of r²SCAN on nine mostly stiff crystals without moments, the gap's dE/d ln V was on average 1.0 eV from the measured one and its dE/dP 7 meV per GPa, though a soft crystal's error per GPa can be many times that."}, "notes": ["The remaining notes are on the crystal's structure and ground state.", "The gap in r²SCAN is typically 20 to 30% too narrow, by our tests."], "structure": {"cell": {"a": 3.81, "c": 62.287}, "sites": [["Zn", "1a", 0, 0, 0], ["Zn", "1a", 0, 0, 0.1001], ["Zn", "1a", 0, 0, 0.2001], ["Zn", "1a", 0, 0, 0.3002], ["Zn", "1a", 0, 0, 0.45], ["Zn", "1a", 0, 0, 0.5501], ["Zn", "1a", 0, 0, 0.6502], ["Zn", "1a", 0, 0, 0.8], ["Zn", "1b", "1/3", "2/3", 0.05], ["Zn", "1b", "1/3", "2/3", 0.2501], ["Zn", "1b", "1/3", "2/3", 0.4001], ["Zn", "1b", "1/3", "2/3", 0.6001], ["Zn", "1b", "1/3", "2/3", 0.7501], ["Zn", "1b", "1/3", "2/3", 0.9], ["Zn", "1c", "2/3", "1/3", 0.1501], ["Zn", "1c", "2/3", "1/3", 0.3501], ["Zn", "1c", "2/3", "1/3", 0.5001], ["Zn", "1c", "2/3", "1/3", 0.7001], ["Zn", "1c", "2/3", "1/3", 0.85], ["Zn", "1c", "2/3", "1/3", 0.9501], ["S", "1a", 0, 0, 0.0626], ["S", "1a", 0, 0, 0.1627], ["S", "1a", 0, 0, 0.2627], ["S", "1a", 0, 0, 0.4126], ["S", "1a", 0, 0, 0.5126], ["S", "1a", 0, 0, 0.6127], ["S", "1a", 0, 0, 0.7626], ["S", "1a", 0, 0, 0.9625], ["S", "1b", "1/3", "2/3", 0.0125], ["S", "1b", "1/3", "2/3", 0.2126], ["S", "1b", "1/3", "2/3", 0.3626], ["S", "1b", "1/3", "2/3", 0.5626], ["S", "1b", "1/3", "2/3", 0.7126], ["S", "1b", "1/3", "2/3", 0.8625], ["S", "1c", "2/3", "1/3", 0.1126], ["S", "1c", "2/3", "1/3", 0.3127], ["S", "1c", "2/3", "1/3", 0.4625], ["S", "1c", "2/3", "1/3", 0.6626], ["S", "1c", "2/3", "1/3", 0.8125], ["S", "1c", "2/3", "1/3", 0.9126]], "relaxed_in": "r²SCAN", "starting_structure": "a calculated one from the Materials Project"}, "values": {"gap_slope_with_pressure_meV_per_GPa": 58.8, "gap_slope_with_log_volume_eV": -4.62, "least_direct_gap_slope_with_log_volume_eV": -4.62, "hydrostatic_bulk_modulus_GPa": 78.5}, "measured": ["Measured on ZnS (sphalerite, F-43m): bulk modulus 76.5 GPa.", "Measured on ZnS (cubic, F-43m): bulk modulus 77.1 GPa.", "Measured on ZnS (phase not stated): bulk modulus 77.6 GPa.", "Measured on ZnS (β, F-43m): pressure slope of the gap 57 meV/GPa.", "Measured on ZnS (phase not stated): pressure slope of the gap 63 meV/GPa (direct gap E0).", "Measured on ZnS (phase not stated): pressure slope of the gap 65 meV/GPa (direct gap E0)."], "ground_state": {"method": "r²SCAN", "program": "dft", "energy_above_hull_meV_per_atom": 0, "band_gap_eV": 2.72, "magnetic_order": "none"}, "notes_on_the_results": {"notes": ["With 2% less and more volume (steps of 0.02 in ln V), and the shape and atoms relaxed, the pressure changes by +1.64 and −1.50 GPa, which is a bulk modulus of 78.5 GPa. Each 1% of volume changes a by 0.34% and c by 0.32%.", "The r²SCAN gap changes by +93 meV when squeezed and by −92 meV when stretched, so dE/d ln V is −4.62 eV and dE/dP is 58.8 meV per GPa.", "The gap stays direct, so the least direct gap has nearly the same slope."]}, "run_times": {"this_property": ["r²SCAN relaxation in a fixed cell, 5 runs (40 atoms, 100 k-points): from 49 s (1 step) to 1.9 min (4 steps) on 16 vCPUs (Intel Xeon), summing to 6.2 min.", "r²SCAN single point with band energies, 3 runs (40 atoms, 36 k-points, bands at 19 k-points): 31 to 36 s each on 16 vCPUs (Intel Xeon), summing to 1.7 min.", "Together these used 2.1 vCPU-hours."]}}